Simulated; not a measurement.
{"formula": "Sc4BSe3", "space_group": "Cmmm", "property": "Bader charges", "method": {"name": "r²SCAN, with Bader's analysis of the density", "program": "our DFT code", "known_error": "In our tests on over 100 crystals, our DFT code's and VASP's mean charges of an element differed by 0.01 e in the median, and by about 0.3 e at most, in perchlorates, where our DFT code's match a calculation with all the electrons."}, "notes": ["Sites are numbered by element in the order of the structure's list, and are given only where an element's atoms differ by 0.05 e or more.", "A Bader charge is not an oxidation state: in a salt it's usually smaller, and in an alloy it also counts how the atoms share the space.", "Our own script averages the atoms' charges, and gives any maximum of the density on a bond between two like atoms of a non-metal or metalloid to those atoms.", "Electrons between the atoms, as in an electride, count as an atom's unless the density has a maximum there."], "values": {"mean_charges_e": {"Sc": 1.64, "B": -2.29, "Se": -1.43}, "charges_of_unlike_sites_e": {"Se1": -1.37, "Se2": -1.46}, "mean_basin_volumes_Å3": {"Sc": 11.1, "B": 23.0, "Se": 28.6}}, "structure": {"cell": {"a": 7.661, "b": 10.724, "c": 3.73}, "sites": [["Sc", "4g", 0.2844, 0, 0], ["Sc", "4j", 0, 0.2762, 0.5], ["B", "2c", 0.5, 0, 0.5], ["Se", "2d", 0, 0, 0.5], ["Se", "4e", 0.25, 0.25, 0]], "relaxed_in": "r²SCAN", "starting_structure": "a calculated one from the Alexandria database"}, "ground_state": {"method": "r²SCAN", "program": "our DFT code", "energy_above_hull_meV_per_atom": 32, "magnetic_order": "none"}, "run_times": {"this_property": ["Our DFT code, r²SCAN single point with Bader charges (8 atoms, 600 k-points): 32 s on 4 vCPUs (AMD EPYC)."]}}